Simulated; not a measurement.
{"formula": "Zr3Ru3SiP2", "space_group": "P-62m", "property": "electric field gradients and quadrupole couplings", "method": {"name": "r²SCAN", "program": "dft", "known_error": "In our tests on 74 crystals, 83 quadrupole couplings of various elements lay typically 10% from the measured ones, and within 25% four times in five, though small ones can be far off."}, "notes": ["The gradients are for atoms at rest. Vzz is the tensor's principal value of largest size. A coupling is the size of eQVzz/h, for the isotope's tabulated quadrupole moment Q (Stone, IAEA, INDC(NDS)-0833, 2021)."], "caution": "Some of these results are doubtful; see the notes after them.", "values": {"sites": {"Zr": {"Vzz_1e21_V_per_m2": -4.59, "asymmetry": 0.38, "isotope": "91Zr", "quadrupole_coupling_size_MHz": 19.5, "highest_NQR_line_MHz": 5.71}, "Ru": {"Vzz_1e21_V_per_m2": -3.87, "asymmetry": 0.43, "Vzz_axis": "along c", "isotope": "101Ru", "quadrupole_coupling_size_MHz": 43.1, "highest_NQR_line_MHz": 12.5}, "Si": {"Vzz_1e21_V_per_m2": -2.64, "asymmetry": 0.0}, "P": {"Vzz_1e21_V_per_m2": -2.09, "asymmetry": 0.0}}}, "structure": {"cell": {"a": 6.481, "c": 3.813}, "sites": [["Zr", "3f", 0.4244, 0, 0], ["Ru", "3g", 0.7538, 0, 0.5], ["Si", "1a", 0, 0, 0], ["P", "2d", "1/3", "2/3", 0.5]], "relaxed_in": "r²SCAN", "starting_structure": "a calculated one, made by putting other elements into a structure from the Materials Project or the Crystallography Open Database and relaxing it with the learned potential PET-OMat"}, "ground_state": {"method": "r²SCAN", "program": "dft", "energy_above_hull_meV_per_atom": 0, "magnetic_order": "none"}, "notes_on_the_results": {"notes": ["By Löwdin's projections, Ru's d orbitals hold 7.45 electrons, and dxy + dx²−y² − (dxz + dyz)/2 − dz² is −0.27, with z along the axis of Vzz. These counts move charge from anions to cations, so they compare only between sites with like neighbours, and to about 0.03 electron. A positive imbalance makes Vzz more positive, but uneven p orbitals, which aren't counted, often outweigh it.", "At Zr, Si and P, a coarser mesh of k-points may change the gradient by up to a quarter, or by 0.04 × 10²¹ V/m² where it is small."]}, "run_times": {"this_property": ["r²SCAN single point with electric field gradients (9 atoms, 3,549 k-points): 16 s on 16 vCPUs (AMD EPYC).", "r²SCAN single point with electric field gradients (9 atoms, 1,700 k-points): 35 s on 4 vCPUs (AMD EPYC).", "r²SCAN single point (9 atoms, 832 k-points): 30 s on 4 vCPUs (AMD EPYC).", "Together these used 8.6 vCPU-minutes."]}}